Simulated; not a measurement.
{"material": "amorphous SiO₂/largely crystalline HfO₂ with an oxide layer of 75% Al and 25% W", "family": "dipole layers between amorphous silica and largely crystalline hafnia", "design": {"dopant": "W", "codopant": "Al", "share": 75}, "added_cations_1e14_per_cm2": {"Al": 5.44, "W": 1.81}, "method": "Learned potentials made this structure. NEP89 quenched the two films, and PET-MAD relaxed them, and then, with every mass set to 25 u, melted the middle of the stack at 5000 K, held it at 3200 K for 4.5 ps, cooled it to 1400 K in 9 ps and then to 100 K, and relaxed it. r²SCAN at 500 eV (PAW, Γ point, dipole correction) then relaxed it for up to 12 steps, towards 0.12 eV/Å. Atoms tagged 0 stayed where the potentials put them, and those tagged 2 moved as one body. The undoped stacks' and crystalline oxides' values were calculated beforehand in the DFT code, with the same PAW files. A threshold shift is the vacuum step of a blank, which is the same stack with a layer of HfO₂, less this stack's.", "check_against_measurements": "This method missed its check: for six elements, differences between mean shifts were 0.32 V off, where 0.25 was allowed and predicting no change gives 0.44. That supports a large change's direction, and not its size. The other quantities are unchecked. Measured with Al alone, in other stacks: +40 mV for each 10¹⁴/cm² (Suarez-Segovia et al., IEEE Electron Device Letters), and +0.12 V for 0.56 nm of its oxide (Zheng et al., IEEE Transactions on Electron Devices, 2022). No measured shift was compared for W.", "limits": "There is no silicon channel, gate metal or fixed charge, and the layer was put at the interface by hand. The potentials have no explicit long-range electrostatics. PET-MAD's energies favour large dipoles more than r²SCAN's do, so it probably exaggerates differences between layers. The slab's free faces can set its gap. The melt's height is fixed by an assumed volume for each oxide, which the added thickness mostly repeats.", "note": "This is one small glass. Its step scatters from glass to glass by 0.6 to 1.2 V, depending on the layer, so only the mean of many is a prediction. A state's shares are as the DFT code divides it among the atoms, and another division would give other shares.", "zero_of_the_shifts": "The blank only adds HfO₂ to HfO₂, which should shift nothing, yet its vacuum step lies 0.26 ± 0.05 V from that of the stack with no layer, for an unknown cause. So the zero of these shifts is unsure by about that much, and those from the blank were mostly more negative than the measured ones.", "threshold_shift_of_all_cells_V": {"mean": 0.065, "standard_error": 0.077, "cells": 125, "mean_from_the_stack_with_no_layer": 0.329}, "r2SCAN": {"vacuum_step_hafnia_less_silica_eV": -1.157, "slab_gap_eV": 2.575, "highest_filled_state_shares": {"Si": 0.02, "O": 0.94, "Hf": 0.01, "Al": 0.03, "W": 0.0}, "lowest_empty_state_shares": {"Si": 0.0, "O": 0.37, "Hf": 0.06, "Al": 0.0, "W": 0.57}, "threshold_shift_V": -0.864, "largest_force_left_eV_per_angstrom": 1.394, "dopants": {"Al": {"effective_coordination_number": 4.14, "oxygen_bond_angstrom": 1.779, "share_of_its_oxygens_on_Si": 0.57, "share_of_its_oxygens_on_Hf": 0.57}, "W": {"effective_coordination_number": 4.79, "oxygen_bond_angstrom": 1.856, "share_of_its_oxygens_on_Si": 0.0, "share_of_its_oxygens_on_Hf": 0.9}}, "Si_O_Si_bridges": 41, "oxygens_on_one_Si": 13, "O_O_bonds": 0}, "structure_from_the_learned_potentials": {"cell_angstrom": [10.5, 10.5, 29.0], "elements": "Si O O Si O O Si O O O O O O O O O O O Si Si O Si O O O O Si Si O O Si O O Si Si O Si O Si Si O O O O Si Si O O O O O O O Si Si O O O Si Si Si O O Si O O O Si O O O Si O Hf Hf O Hf O O O Hf O O Hf O O O O O O Hf Hf Hf O O O O Hf O Hf Hf O O Hf Hf O O Hf O Hf Hf O Hf O Hf O Hf O O O O O Hf O O Hf O O O Hf O O O O O O O O O O O Hf O Hf O O Al O O O Al O O Al Al W Al O Al O W O O O O O O", "tags": "11011001011100100110111101100100010001010000011110010010001101101000101011122212211221222112121122221112122112222112111122112212112121122122111211111111111111111111111", "positions_angstrom": [[2.69, 9.737, 11.174], [3.65, 6.38, 10.093], [6.627, 9.704, 5.506], [9.109, 2.021, 11.748], [4.332, 7.875, 14.931], [6.718, 4.893, 7.7], [4.509, 2.993, 8.414], [5.965, 2.71, 9.224], [7.6, 8.615, 7.798], [9.23, 3.43, 12.499], [5.822, 6.466, 11.753], [6.652, 10.422, 9.741], [5.556, 5.339, 5.363], [1.045, 4.351, 6.024], [3.853, 9.773, 9.982], [8.348, 3.036, 8.364], [1.243, 9.675, 5.637], [7.214, 4.94, 10.132], [10.131, 6.107, 11.015], [0.204, 8.68, 6.414], [3.0, 8.684, 12.336], [6.402, 1.33, 10.491], [0.926, 1.777, 13.418], [0.549, 6.418, 12.273], [4.457, 6.346, 7.483], [7.713, 2.09, 10.904], [4.401, 5.715, 11.446], [7.862, 9.688, 6.583], [9.864, 2.401, 6.327], [10.395, 4.694, 10.235], [4.021, 10.445, 8.523], [7.293, 3.114, 5.915], [2.915, 6.08, 5.39], [0.587, 3.238, 10.002], [3.371, 5.82, 8.546], [4.822, 3.277, 6.834], [7.117, 3.914, 8.944], [2.64, 0.725, 11.791], [1.555, 5.878, 6.28], [7.182, 6.389, 10.904], [3.652, 4.265, 8.963], [3.831, 10.454, 5.403], [1.917, 5.953, 7.861], [3.85, 1.557, 8.612], [6.113, 4.17, 6.362], [2.093, 2.119, 12.373], [7.064, 7.748, 10.044], [10.386, 7.214, 9.866], [5.267, 1.48, 11.556], [1.891, 1.73, 6.256], [5.171, 9.845, 7.541], [1.821, 3.107, 11.074], [8.015, 0.734, 7.072], [0.844, 2.901, 6.76], [5.837, 7.965, 15.461], [9.223, 9.119, 5.905], [2.683, 10.059, 7.688], [0.941, 3.118, 8.374], [0.049, 8.791, 9.603], [7.605, 9.09, 9.378], [2.395, 0.167, 6.201], [8.617, 6.343, 11.61], [6.767, 8.997, 14.63], [8.362, 2.306, 6.893], [1.247, 9.438, 10.456], [4.749, 7.971, 5.484], [0.517, 7.113, 6.022], [4.431, 6.442, 5.869], [9.09, 9.496, 9.887], [0.293, 8.938, 8.021], [10.162, 1.985, 10.487], [5.069, 9.499, 5.942], [2.711, 2.007, 17.605], [6.18, 2.278, 19.447], [9.986, 0.87, 14.573], [3.673, 9.146, 21.817], [4.79, 7.398, 22.106], [6.155, 0.395, 23.579], [5.22, 2.873, 17.72], [3.671, 5.651, 21.818], [4.788, 0.396, 22.104], [9.996, 5.595, 18.158], [4.279, 3.794, 15.725], [7.454, 9.14, 23.207], [3.673, 2.148, 21.816], [10.272, 7.374, 20.034], [8.923, 5.644, 21.818], [6.199, 2.14, 21.62], [8.598, 0.39, 23.629], [7.418, 4.159, 19.415], [9.114, 7.635, 18.302], [2.205, 9.145, 23.211], [1.006, 5.693, 19.535], [3.349, 3.898, 23.63], [4.542, 5.437, 18.024], [4.944, 3.844, 20.057], [8.598, 3.889, 23.628], [4.787, 3.899, 22.104], [8.602, 7.392, 23.635], [7.45, 2.14, 23.205], [6.27, 3.113, 15.762], [3.898, 0.373, 15.507], [10.426, 2.179, 17.943], [2.202, 2.147, 23.206], [5.966, 5.641, 19.543], [0.906, 3.897, 23.58], [8.924, 9.14, 21.817], [1.494, 9.07, 19.502], [2.312, 4.0, 19.089], [10.042, 7.392, 22.109], [10.038, 3.892, 22.105], [0.953, 9.135, 21.627], [7.453, 5.641, 23.207], [10.228, 0.554, 19.98], [6.1, 8.966, 19.115], [3.354, 7.399, 23.637], [1.245, 2.058, 19.534], [5.026, 7.456, 19.98], [8.833, 10.462, 16.128], [5.493, 0.35, 19.678], [6.201, 9.138, 21.623], [6.161, 7.392, 23.58], [2.872, 4.706, 14.501], [7.822, 4.349, 16.583], [6.156, 3.895, 23.578], [2.202, 5.647, 23.21], [2.282, 0.418, 19.796], [0.949, 2.14, 21.622], [7.284, 7.022, 18.91], [9.017, 3.746, 18.274], [6.2, 5.642, 21.622], [2.223, 7.212, 19.314], [0.95, 5.641, 21.624], [10.307, 3.81, 19.995], [7.902, 1.862, 18.477], [3.348, 0.398, 23.629], [8.922, 2.139, 21.814], [9.387, 2.573, 15.193], [0.911, 7.391, 23.585], [0.907, 0.397, 23.58], [0.055, 9.183, 18.102], [9.324, 0.398, 18.137], [6.012, 8.901, 16.985], [10.038, 0.391, 22.105], [2.826, 9.479, 17.732], [6.44, 6.467, 15.552], [3.207, 7.595, 13.654], [6.087, 3.278, 13.836], [2.307, 4.722, 16.559], [3.28, 2.947, 13.232], [8.102, 5.968, 15.752], [3.596, 5.948, 12.885], [9.32, 5.518, 14.507], [9.781, 3.82, 14.068], [7.08, 10.135, 15.889], [3.581, 3.986, 17.626], [0.424, 6.124, 13.951], [4.737, 4.167, 11.344], [4.992, 2.929, 12.543], [8.881, 7.353, 16.433], [2.657, 0.394, 16.668], [8.022, 9.463, 18.815], [0.987, 4.373, 14.095], [9.061, 0.77, 12.787], [1.935, 6.729, 14.586], [1.094, 0.264, 15.778], [6.512, 1.246, 15.912]]}, "structure_after_r2SCAN": {"cell_angstrom": [10.5, 10.5, 29.0], "elements": "Si O O Si O O Si O O O O O O O O O O O Si Si O Si O O O O Si Si O O Si O O Si Si O Si O Si Si O O O O Si Si O O O O O O O Si Si O O O Si Si Si O O Si O O O Si O O O Si O Hf Hf O Hf O O O Hf O O Hf O O O O O O Hf Hf Hf O O O O Hf O Hf Hf O O Hf Hf O O Hf O Hf Hf O Hf O Hf O Hf O O O O O Hf O O Hf O O O Hf O O O O O O O O O O O Hf O Hf O O Al O O O Al O O Al Al W Al O Al O W O O O O O O", "tags": "11011001011100100110111101100100010001010000011110010010001101101000101011122212211221222112121122221112122112222112111122112212112121122122111211111111111111111111111", "positions_angstrom": [[2.666, 9.772, 11.148], [3.637, 6.437, 10.051], [6.627, 9.704, 5.506], [9.215, 1.824, 11.604], [4.595, 7.698, 14.566], [6.718, 4.893, 7.7], [4.509, 2.993, 8.414], [5.984, 2.686, 9.192], [7.6, 8.615, 7.798], [9.216, 3.171, 12.426], [5.817, 6.49, 11.714], [6.562, 10.263, 9.769], [5.556, 5.339, 5.363], [1.045, 4.351, 6.024], [3.84, 9.785, 9.981], [8.348, 3.036, 8.364], [1.243, 9.675, 5.637], [7.273, 4.867, 10.18], [10.216, 6.14, 11.163], [0.204, 8.68, 6.414], [2.962, 8.691, 12.281], [6.384, 1.231, 10.412], [0.98, 2.175, 13.269], [0.592, 6.436, 12.462], [4.457, 6.346, 7.483], [7.799, 1.77, 10.821], [4.409, 5.737, 11.368], [7.862, 9.688, 6.583], [9.864, 2.401, 6.327], [10.464, 4.738, 10.325], [4.021, 10.445, 8.523], [7.293, 3.114, 5.915], [2.915, 6.08, 5.39], [0.622, 3.292, 9.977], [3.371, 5.82, 8.546], [4.822, 3.277, 6.834], [7.117, 3.914, 8.944], [2.6, 0.739, 11.831], [1.555, 5.878, 6.28], [7.236, 6.312, 10.961], [3.652, 4.265, 8.963], [3.831, 10.454, 5.403], [1.917, 5.953, 7.861], [3.85, 1.557, 8.612], [6.113, 4.17, 6.362], [2.233, 2.233, 12.246], [7.185, 7.578, 9.965], [10.477, 7.242, 9.994], [5.286, 1.471, 11.491], [1.891, 1.73, 6.256], [5.171, 9.845, 7.541], [1.937, 3.161, 10.943], [8.015, 0.734, 7.072], [0.844, 2.901, 6.76], [6.136, 7.875, 14.894], [9.223, 9.119, 5.905], [2.683, 10.059, 7.688], [0.941, 3.118, 8.374], [0.046, 8.798, 9.61], [7.599, 9.006, 9.386], [2.395, 0.167, 6.201], [8.662, 6.312, 11.67], [6.989, 8.839, 13.921], [8.362, 2.306, 6.893], [1.22, 9.532, 10.429], [4.749, 7.971, 5.484], [0.517, 7.113, 6.022], [4.431, 6.442, 5.869], [9.073, 9.479, 9.873], [0.293, 8.938, 8.021], [10.26, 1.972, 10.351], [5.069, 9.499, 5.942], [3.22, 1.647, 16.939], [6.85, 1.796, 18.722], [10.304, 0.775, 14.346], [4.338, 8.682, 21.021], [5.455, 6.934, 21.31], [6.82, -0.069, 22.782], [5.747, 2.325, 17.055], [4.336, 5.187, 21.021], [5.453, -0.068, 21.307], [10.464, 5.134, 17.356], [4.496, 3.469, 15.374], [8.119, 8.676, 22.41], [4.338, 1.685, 21.019], [10.899, 6.899, 19.178], [9.588, 5.18, 21.022], [6.864, 1.677, 20.824], [9.263, -0.074, 22.832], [8.102, 3.588, 18.732], [9.802, 7.187, 17.468], [2.87, 8.681, 22.414], [1.674, 5.214, 18.579], [4.014, 3.434, 22.834], [5.203, 5.074, 17.383], [5.536, 3.416, 19.201], [9.263, 3.425, 22.831], [5.453, 3.435, 21.307], [9.268, 6.928, 22.838], [8.115, 1.676, 22.408], [6.605, 2.958, 15.161], [4.524, 0.174, 14.859], [11.036, 1.552, 17.19], [2.868, 1.683, 22.41], [6.815, 5.184, 18.722], [1.572, 3.433, 22.783], [9.59, 8.676, 21.021], [2.101, 8.658, 18.742], [3.037, 3.47, 18.803], [10.707, 6.928, 21.313], [10.703, 3.428, 21.308], [1.619, 8.671, 20.83], [8.118, 5.177, 22.41], [10.908, 0.012, 19.248], [6.719, 8.558, 18.436], [4.019, 6.935, 22.84], [1.865, 1.575, 18.781], [5.786, 6.967, 19.219], [9.243, 10.013, 15.539], [6.094, -0.089, 18.997], [6.866, 8.674, 20.826], [6.826, 6.928, 22.784], [3.064, 4.8, 14.561], [7.95, 4.207, 16.18], [6.822, 3.431, 22.782], [2.867, 5.183, 22.413], [2.947, -0.042, 19.108], [1.614, 1.676, 20.826], [7.884, 6.577, 17.797], [9.634, 3.215, 17.351], [6.866, 5.178, 20.825], [2.868, 6.833, 18.648], [1.616, 5.177, 20.828], [10.954, 3.324, 19.098], [8.485, 1.325, 17.726], [4.014, -0.066, 22.832], [9.587, 1.676, 21.018], [9.731, 2.501, 15.162], [1.576, 6.928, 22.789], [1.572, -0.067, 22.783], [0.673, 8.751, 17.277], [9.89, -0.144, 17.531], [6.503, 8.819, 16.331], [10.704, -0.073, 21.308], [3.358, 9.228, 16.926], [6.792, 6.43, 15.116], [3.222, 7.55, 13.532], [6.369, 3.507, 13.352], [2.759, 4.598, 16.705], [3.42, 2.977, 13.109], [8.345, 5.731, 15.237], [3.561, 5.914, 12.768], [9.407, 5.086, 14.04], [10.221, 3.567, 13.772], [7.471, 9.973, 15.133], [4.273, 3.548, 17.398], [0.397, 6.195, 14.211], [4.774, 4.21, 11.168], [5.069, 2.999, 12.352], [9.828, 6.924, 15.505], [3.142, 0.124, 15.878], [8.665, 8.925, 18.256], [1.216, 4.474, 14.321], [9.458, 0.527, 12.576], [2.07, 6.789, 14.649], [1.614, -0.017, 14.869], [7.234, 1.163, 14.982]]}, "run_times": ["melt and quench of 2 cells with the learned potential PET-MAD, 64 runs (167 atoms): 2,477 to 5,431 s each on 4 vCPUs (AMD EPYC, Intel Xeon).", "r²SCAN relaxation, 128 runs (167 atoms): 90 to 1,024 s each on 16 vCPUs (AMD EPYC, Intel Xeon).", "HSE06 single point, 4 runs (167 atoms): 403 to 511 s each on 16 vCPUs (AMD EPYC)."]}